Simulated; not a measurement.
{"formula": "Ca3Al2N4", "space_group": "C2/c", "property": "point defect", "of": {"defect": "Al on N's site", "site": ["N", "8f", 0.1221, 0.319, 0.0194]}, "method": {"name": "HSE06 supercell at one k-point, with the atoms held where r²SCAN left them after a search in PBEsol, and corrected for its size", "program": "VASP 6.6.1, with our DFT code for the band gap and the permittivities, and pydefect 0.10.1 for the correction", "known_error": "This sort of defect wasn't checked systematically, but donors' levels deeper than 0.1 eV were 0.3 eV from measured ones on average, and anion vacancies' 0.5 eV."}, "notes": ["The remaining notes are on the crystal's structure and ground state.", "The gap in r²SCAN is typically 20 to 30% too narrow, by our tests."], "caution": "Some of these results are doubtful; see the notes after them.", "structure": {"cell": {"a": 10.553, "b": 8.23, "c": 5.495, "beta": 92.14}, "sites": [["Ca", "4e", 0, 0.1014, 0.25], ["Ca", "8f", 0.1157, 0.362, 0.546], ["Al", "8f", 0.2047, 0.1187, 0.912], ["N", "8f", 0.1221, 0.319, 0.0194], ["N", "8f", 0.1632, 0.0734, 0.5817]], "relaxed_in": "r²SCAN", "starting_structure": "a measured one from the Crystallography Open Database"}, "values": {"host_band_gap_eV": 3.75, "stable_charges": null, "transition_levels": [{"charges": "+4/+1", "above_valence_band_eV": null, "below_conduction_band_eV": null}, {"charges": "+1/0", "above_valence_band_eV": 1.81, "below_conduction_band_eV": 1.94}, {"charges": "0/-1", "above_valence_band_eV": 2.46, "below_conduction_band_eV": 1.29}, {"charges": "-1/-2", "above_valence_band_eV": 3.12, "below_conduction_band_eV": 0.63}]}, "ground_state": {"method": "r²SCAN", "program": "our DFT code", "energy_above_hull_meV_per_atom": 0, "magnetic_order": "none"}, "notes_on_the_results": {"notes": ["Charges from +4 to −2 were calculated, in a supercell of 72 atoms whose images lie 9.9 Å apart. There, at one mean-value k-point, away from Γ, VASP relaxed 22 defect structures with PBEsol, and then, with r²SCAN, the best at each charge that the defect held. A relaxation stops, often at its first step in the second functional, once it is predicted to gain under 4 meV more in the first or 8 meV in the second, and that gain is counted. One that runs out of steps may have up to 50 meV left. The size correction (after Kumagai and Oba) uses a static permittivity of 15 to 20 by axis. Of two sites it is on the one that is lowest at a charge of −2, by 2.07 eV in PBEsol. Its other charges were started only there, and on another site its levels may differ.", "VASP then ran HSE06 on eight of the defect's structures and on the perfect cell, with the atoms held. Those are the states that were stable in r²SCAN or might become so, and the hybrid hasn't tested any other charge. The valence-band top is the perfect cell's highest level, moved by r²SCAN's step from its k-point to the true top, and the gap of 3.7 eV is HSE06's by our DFT code.", "The study in r²SCAN has these doubts. The closed shell at a charge of +2 came out unstable beside a stable open one, from whose structure it wasn't started. So a lower form or spin of it may have been missed, and its energy and levels aren't settled. That charge may be the lowest in mid-gap, so the energy there isn't settled. A separate search, for the crystal's doping limits, found this defect lower, with a formation energy at the valence-band top of −1.31 eV at a charge of +6, −1.33 eV at +5, −1.02 eV at +4 and 0.82 eV at +3, though perhaps on another site. So a stable charge or a level may be missing or wrong here. The hybrid ran only on its structures, so a level beside a charge of +2 isn't settled here either.", "As the Fermi level rises through the gap, the defect's charge seems to go from +4 to +1, then 0, then −1, then −2. (+4/+1) isn't settled, and came out 1.76 eV above the valence-band top and 1.99 eV below the conduction-band bottom. It takes more than one electron at once (negative U), and there the charge +3 lies 0.49 eV higher and +2 lies 0.18 eV higher. (+1/0) lies 1.81 eV above the valence-band top and 1.94 eV below the conduction-band bottom. (0/−1) lies 2.46 eV above the valence-band top and 1.29 eV below the conduction-band bottom. (−1/−2) lies 3.12 eV above the valence-band top and 0.63 eV below the conduction-band bottom.", "Counting from the valence-band top, the study from r²SCAN's energies, in the same gap, has (+4/+1) at 1.74 eV; (+1/0) at 1.78 eV; (0/−1) at 2.50 eV; (−1/−2) at 3.17 eV. Not all of that study's levels are settled.", "At a charge of −2, it has 2 Al at 2.36 to 2.41 Å and 5 Ca at 2.61 to 2.90 Å, where N had 2 Al at 1.92 to 1.97 Å and 5 Ca at 2.55 to 2.92 Å, and lies 0.4 Å off the site. At a charge of −1, with one unpaired electron and 49% of the atoms' spin on one Al and one Ca, it has 2 Al at 2.40 to 2.45 Å and 5 Ca at 2.61 to 2.93 Å, where N had 2 Al at 1.92 to 1.97 Å and 5 Ca at 2.55 to 2.92 Å, and lies 0.5 Å off the site. At a charge of 0, with two unpaired electrons and 34% of the atoms' spin on one Al, it has 2 Al at 2.44 to 2.48 Å and 5 Ca at 2.64 to 3.00 Å, where N had 2 Al at 1.92 to 1.97 Å and 5 Ca at 2.55 to 2.92 Å, and lies 0.4 Å off the site. At a charge of +1, with one unpaired electron and 34% of the atoms' spin on one Al, it has 1 N at 2.17 Å, 2 Al at 2.34 to 2.53 Å and 2 Ca at 2.55 to 2.73 Å, where N had 2 Al at 1.92 to 1.97 Å and 4 Ca at 2.55 to 2.63 Å (of which 2 Ca are now 2.85 to 3.08 Å away), and lies 0.6 Å off the site. At a charge of +4, it has 3 N at 1.87 to 1.97 Å and 1 Ca at 2.58 Å, where N had 2 Al at 1.92 to 1.97 Å and 4 Ca at 2.55 to 2.63 Å (of which 3 Ca are now 4.05 to 4.35 Å away and 2 Al are now 2.42 to 2.46 Å away), and lies 1.9 Å off the site, and one Al atom has moved 1.2 Å away from the defect's site.", "No charge more positive than +4 was calculated, though it may reach one, so a level may be missing. Each charge's spin was chosen in PBEsol, at a k-point that splits degenerate levels, so a higher one may be the true one. Only the nearest neighbours are listed, so longer bonds may be left out.", "HSE06 often makes so wide a gap too narrow, by a few tenths of an eV or, in the widest, by over 2 eV, so levels may lie further from one edge or both than is given, and one just inside the true gap may be missed.", "Another form of this crystal is 5 meV per atom lower, so this one may be unstable to a distortion that this supercell can't hold."]}, "run_times": {"this_property": ["Our DFT code, r²SCAN single point (18 atoms, 48 k-points): 7 s on 4 vCPUs (AMD EPYC).", "Our DFT code, HSE06 single point with band energies (18 atoms, 50 k-points, bands at 2 k-points): 86 s on 16 vCPUs (AMD EPYC).", "Our DFT code, r²SCAN single point with band energies (18 atoms, 90 k-points, bands at 4 k-points): 13 s on 4 vCPUs (AMD EPYC).", "Our DFT code, r²SCAN DFPT Γ-point phonons, permittivity and Born charges with their ground state (18 atoms, 72 k-points, further k-points of its own for the field's response): 33 s on 16 vCPUs (AMD EPYC).", "pydefect, finite-size charge corrections, 37 runs: 2 to 7 s each on 4 vCPUs, summing to 95 s.", "Its runs, timed or not, include those on the perfect crystal, and the semilocal search for the defect's structures."]}}